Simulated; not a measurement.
{"formula": "Ba3GeS5", "space_group": "Pnma", "property": "band gap", "method": {"name": "HSE06, without phonons or spin–orbit coupling, but for the values that name the coupling", "program": "dft", "known_error": "In our tests on 150 semiconductors to which it gave 1 to 4 eV, HSE06 missed the measured gap by 0.3 eV on average, and was up to about 1 eV too narrow in ionic ones."}, "notes": ["HSE06's band edges were sought on its k-mesh, at points where the ground state's bands lie at or near their edges, and where its own levels pointed to a narrower gap. So a place that symmetry doesn't fix is usually taken from those bands, and is only rough.", "Coordinates of k are in the reciprocal axes of the conventional cell."], "structure": {"cell": {"a": 12.001, "b": 9.564, "c": 8.599}, "sites": [["Ba", "4c", 0.0203, 0.25, 0.1128], ["Ba", "8d", 0.182, 0.0179, 0.5761], ["Ge", "4c", 0.4008, 0.25, 0.8054], ["S", "4c", 0.2188, 0.25, 0.8493], ["S", "4c", 0.2657, 0.25, 0.3182], ["S", "4c", 0.4988, 0.25, 0.0201], ["S", "8d", 0.0557, 0.5593, 0.1801]], "relaxed_in": "r²SCAN+rVV10", "starting_structure": "a measured one from the Crystallography Open Database"}, "values": {"band_gap_eV": 3.17, "gap_type": "indirect", "valence_top_at": "Γ", "conduction_bottom_at": "near k = (0, 0, 0.42)", "least_direct_gap_eV": 3.27, "least_direct_gap_at": "near k = (0, 0, 0.32)", "band_gap_with_spin_orbit_eV": 3.16}, "measured": ["Measured: band gap 3.0 eV (orthorhombic, single crystal)."], "ground_state": {"method": "r²SCAN+rVV10", "program": "dft", "energy_above_hull_meV_per_atom": 0, "band_gap_eV": 2.51, "magnetic_order": "none"}, "notes_on_the_results": {"notes": ["The gap with spin–orbit coupling is HSE06's, less the 0.01 eV that the coupling takes from the gap in r²SCAN on this structure."]}, "run_times": {"this_property": ["HSE06 single point with band energies (36 atoms, 8 k-points, bands at 6 k-points): 57 s on 32 vCPUs (Intel Xeon).", "r²SCAN single point, 2 runs (36 atoms): 38 s (12 k-points) and 39 s (54 k-points) on 4 vCPUs (Intel Xeon).", "r²SCAN single point with band energies, 3 runs (36 atoms, 12 k-points): from 29 s (bands at 7 k-points) to 73 s (bands at 15 k-points) on 4 vCPUs, summing to 2.8 min.", "r²SCAN+SOC single point with band energies (36 atoms, 12 k-points, with a search for the band edges over many further k-points): 71 s on 16 vCPUs (AMD EPYC).", "Together these used 66 vCPU-minutes.", "Of these, the runs added for a study of the band edges with spin–orbit coupling (methods run: r²SCAN, r²SCAN+SOC) used 35 vCPU-minutes.", "A calculation may also rest on runs that weren't added for it."]}}